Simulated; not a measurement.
{"formula": "Sc5Ge3", "space_group": "P6_3/mcm", "property": "pair of antisites", "of": {"defect": "Ge and Sc on each other's sites", "charge": 0}, "method": {"name": "r²SCAN supercell, relaxed in a fixed cell", "program": "dft", "known_error": "It wasn't checked against measurement; in seven tests a larger cell changed it by up to 0.34 eV, and may change it by more where the two atoms aren't neighbours or leave their sites."}, "notes": ["Two nearby atoms of unlike elements, from among Ge and Sc, were exchanged in a supercell of 48 atoms that repeats every 9.9 Å, and all atoms were relaxed in the fixed cell.", "An element's sites are numbered in the order in which the structure lists them."], "structure": {"cell": {"a": 7.936, "c": 5.902}, "sites": [["Sc", "4d", "1/3", "2/3", 0], ["Sc", "6g", 0.2412, 0, 0.25], ["Ge", "6g", 0.6072, 0, 0.25]], "relaxed_in": "r²SCAN", "starting_structure": "a calculated one from the Materials Project"}, "values": {"energy_to_exchange_two_nearby_atoms_eV": 5.25}, "ground_state": {"method": "r²SCAN", "program": "dft", "energy_above_hull_meV_per_atom": 0, "magnetic_order": "none"}, "notes_on_the_results": {"notes": ["The cheapest pair that stays exchanged is Ge–Sc1 (2.85 Å), whose exchange takes 5.25 eV.", "The mean distance to the atoms that were nearest to each site goes from 2.82 to 2.95 Å with Sc on Ge's site and from 2.88 to 2.90 Å with Ge on Sc1's site. The distances that shorten by 0.4 Å or more, to under 3.6 Å, are 2 Ge–Sc from 3.41 to 2.92 Å.", "The exchanged atoms' moments: Sc +0.4 μB, against +0.0 on its own site. Each is counted in a sphere whose size follows the atom's shortest bond, so part of a change can come from that. It has a moment of 2.59 μB.", "A learned potential (PET-OMat) gave DFT its first guess, and found no other low minimum by pushing the atoms around this pair, leaving aside any in which it goes back. Ge–Sc2 (3.19 Å) doesn't count, since on relaxing one of the two atoms goes back to its own site. Ge–Sc2 (2.72 Å) and Ge–Sc2 (2.90 Å) don't count, since in that potential one of the two atoms goes back to its own site."]}, "run_times": {"this_property": ["The learned potential PET-OMat, relaxations of a supercell with an antisite pair, 2 runs (48 atoms): 25 s (1 defect position) and 37 s (3 defect positions) on 16 vCPUs.", "r²SCAN relaxation in a fixed cell, 5 runs (48 atoms, 3×3×3 k-mesh): from 4.2 min (4 steps) to 56 min (spin-polarised, 9 steps) on 16 vCPUs, summing to 1.8 h.", "r²SCAN single point, 2 runs (48 atoms, spin-polarised): 38 min (3×3×3 k-mesh) and 50 min (175 k-points) on 32 vCPUs.", "r²SCAN single point (16 atoms, 81 k-points): 22 s on 4 vCPUs (Intel Xeon).", "r²SCAN single point, 2 runs: 2.6 min (16 atoms, 525 k-points) and 5.8 min (48 atoms, 3×3×3 k-mesh, spin-polarised) on 16 vCPUs (Intel Xeon).", "Together these used 78 vCPU-hours.", "Its runs, timed or not, include those on the perfect crystal."]}}